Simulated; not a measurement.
{"step": "PH* → H* + P*", "face": "Ni₂Al₃(10-11)", "about": "Part of a network of reactions for the thermal atomic layer deposition of Ni2Al3 on itself. The slab was cut from the crystal at rev-vdW-DF2's lattice (a = 4.023, c = 4.895 Å), and is 8.5 Å thick, with its lowest 56% of atoms held and Al outermost. In rev-vdW-DF2 it had the lowest surface energy of 27 endings of 9 low-index faces that aren't polar, each in its smallest cell, at chemical potentials midway between those of the film's equilibria with its two neighbouring solids. In rev-vdW-DF2's tests of this slab with Cl, CO and an adatom, a finer k-mesh than the energies' moved an energy of adsorption by up to 0.01 eV (0.9%), a wider cell (where the site was the same) by 0.01 eV (0.9%), and more held layers by 0.04 eV (2.9%), where the percentages are of those energies' mean size.", "method": "Plane-wave PAW DFT in our DFT code. rev-vdW-DF2 made the structures and vibrations, from starts that learned potentials proposed, and r²SCAN+rVV10, optB88-vdW and RPBE are single points on those structures. optB88-vdW is close kin to rev-vdW-DF2, so their agreement shows little, and RPBE has no dispersion, so it binds large fragments too weakly. A star marks what is adsorbed. Each fragment is alone in its cell on a clean face, where a film that grows is crowded and rough. Energies are electronic, with no zero-point energy unless they say so. The slab is Al60Ni30, with its lowest 50 atoms held, in a cell of 1.21 nm² by 25 Å, with a dipole correction. Its k-mesh is 2×2 shifted for structures and 3×3 for energies, which are extrapolated from a Gaussian smearing of 0.2 eV. Each energy had a search for lower electronic states. rev-vdW-DF2's also tested for a magnet, and the other methods have spin only where it found one. Wavenumbers are with the slab held still, so by the reduced mass the stretch of a bond to one of its atoms is too low, by up to about half where that atom is much the lighter. Reactants and products are each at their lowest found, and apart, from runs that aren't among those timed here. Atoms count as bonded within 1.22 times the sum of their covalent radii plus 0.1 Å, and hollows of different stacking aren't told apart.", "search": "The learned potential PET-MAD began 18 scans and 40 guesses with the bonds half made, and refined the lowest, which it also tried at 24 other places. Another learned potential climbed from 32 copies of the lowest tops. DFT tried 3 of the lowest paths, and a lower one may exist. Moves between sites and conformers are taken to be faster than the step. One calculator jumped between all these structures, which is the likely cause of any warning on its trajectory's energy.", "known_errors": ["Against 15 barriers of small molecules on Ru, Rh, Ir and NiAl, derived from measurements (three are those of functionals that match molecular beams, one of them RPBE), the mean absolute error was 0.41 eV (46% of the mean size) in rev-vdW-DF2, 0.50 (55%) in r²SCAN+rVV10, 0.35 (39%) in optB88-vdW and 0.16 (18%) in RPBE. On average rev-vdW-DF2 put the 7 from the gas 0.56 eV (77%) too low, the 5 splittings on the surface 0.29 eV (31%) too low and the 3 recombinations 0.28 eV (22%) too high. In rev-vdW-DF2, 29 differences between them of over 0.2 eV (0.87 on average) were 58% off, and 86% had the right sign. So rev-vdW-DF2 missed our pass mark (0.2 eV and 25%, with differences under 50% off and 85% right in sign). RPBE met it. Trends between faces are barely tested. No measured case had a halogen, a precursor or a large ligand, or was on Mo or a silicide.", "A random 162 steps were searched again on PET-MAD alone, about three times as hard and from another seed. In rev-vdW-DF2 its top was over 0.1 eV lower (about 14% of a typical barrier) in 24, and that much higher in 11. Only 10 of the lower ones were converged saddles that lead to the products, and those were at most 0.5 eV lower.", "As a test of the program alone, VASP made r²SCAN+rVV10 single points on the same structures for 1099 steps of smaller fragments without spin. Its barriers differed from our DFT code's by a mean 0.004 eV (0.6% of their mean size), and by at most 0.03."], "outcome": "The top is a saddle that was converged on DFT's forces, with a negative curvature along its mode. DFT relaxations from its two sides gave the structures before and after it. Those could stop at 0.05 eV/Å, so either may be a shelf and no true minimum.", "top_above_the_reactants_eV": {"rev-vdW-DF2": 0.28, "r²SCAN+rVV10": 0.3, "optB88-vdW": 0.27, "RPBE": 0.4, "range": "0.13 eV, 42% of their mean size (0.03 eV without RPBE)"}, "reaction_energy_eV": {"rev-vdW-DF2": -1.06, "r²SCAN+rVV10": -1.18, "optB88-vdW": -1.14, "RPBE": -0.98, "range": "0.20 eV, 18% of their mean size (0.12 eV without RPBE)", "signs": "agree"}, "rates": {"about": "By transition-state theory, at kT/h over the highest in free energy of the top and the two sides, with no tunnelling, diffusion or count of equivalent paths. Where two fragments meet, a constant is per site, and is to be multiplied by both coverages. The adsorbate's atoms vibrate harmonically on a rigid slab, with imaginary modes and those under 50 cm⁻¹ raised to that, which understates the entropy of what is loosely bound.", "°C": [200, 300, 400], "forward": {"rev-vdW-DF2_zero_point_change_to_the_top_eV": -0.07, "rev-vdW-DF2_prefactor_over_the_top_at_300_°C_per_s": "3.4e+12", "log10_rate_constant_per_s": {"rev-vdW-DF2": [10.3, 10.7, 11.0], "r²SCAN+rVV10": [10.1, 10.6, 10.9], "optB88-vdW": [10.4, 10.8, 11.1], "RPBE": [9.0, 9.7, 10.1], "range": [1.4, 1.1, 1.0], "range_without_RPBE": [0.3, 0.2, 0.2]}}, "backward": {"rev-vdW-DF2_zero_point_change_to_the_top_eV": -0.05, "rev-vdW-DF2_prefactor_over_the_top_at_300_°C_per_s": "6.6e+12", "log10_rate_constant_per_s": {"rev-vdW-DF2": [-1.0, 1.5, 3.2], "r²SCAN+rVV10": [-2.4, 0.3, 2.2], "optB88-vdW": [-1.7, 0.9, 2.7], "RPBE": [-1.3, 1.2, 2.9], "range": [1.4, 1.2, 1.0], "range_without_RPBE": [1.4, 1.2, 1.0]}}}, "in_rev-vdW-DF2": {"apart": {"PH*": "P to 4 Al", "H*": "H to 1 Al", "P*": "P to 4 Al"}, "along_the_path": {"before": {"eV_against_the_top_on_the_structures_mesh": -0.02, "parting_P1–H2_Å": 1.53, "bonded": "P to 4 Al; H to 1 Al"}, "top": {"eV_against_the_top_on_the_structures_mesh": 0.0, "parting_P1–H2_Å": 1.72, "bonded": "P to 4 Al; H to 1 Al"}, "after": {"eV_against_the_top_on_the_structures_mesh": -1.19, "parting_P1–H2_Å": 4.53, "bonded": "P to 4 Al; H to 1 Al"}}, "at_the_top": {"bonds_to_the_slab_Å": {"P1–Al(s)": [2.4, 2.42, 2.55, 2.67], "H2–Al(s)": [1.78]}, "own_bonds_Å": {"P1–H2": 1.72}, "bader_charge_e": -1.9, "bader_charges_e": {"P1": -1.44, "H2": -0.45}, "work_function_eV": {"clean": 3.87, "with_it": 4.06}, "largest_move_of_a_slab_atom_Å": 0.12, "wavenumbers_cm-1": "354i 202 232 311 566 1208", "structure_Å": "P1 0.00 0.00 1.57; H2 -1.49 0.84 1.77; Al(s) 1.87 -1.11 0.02; Al(s) -1.74 1.05 0.02; Al(s) 1.01 1.56 0.02; Al(s) -0.88 -1.60 0.01"}}, "run_times": ["a search for a fragment's poses with the learned potential PET-MAD (92 atoms): 180 s on 16 vCPUs (AMD EPYC).", "a search for a step's saddles with the learned potential PET-MAD (92 atoms): 1,037 s on 16 vCPUs (AMD EPYC).", "rev-vdW-DF2 search for a saddle and its ends in our DFT code, with the learned potential PET-MAD choosing the steps, 2 runs (92 atoms): 401 to 542 s each on 16 vCPUs (AMD EPYC).", "rev-vdW-DF2 relaxation of a slab in our DFT code (90 atoms): 31 s on 16 vCPUs (AMD EPYC).", "rev-vdW-DF2 single point on a slab in our DFT code, with a search for lower electronic states, 3 runs (90 to 92 atoms): 43 to 650 s each on 16 vCPUs (AMD EPYC, Intel Xeon).", "r²SCAN+rVV10 single point on a slab in our DFT code, with a search for lower electronic states, 2 runs (90 to 92 atoms): 135 to 191 s each on 16 vCPUs (AMD EPYC, Intel Xeon).", "optB88-vdW single point on a slab in our DFT code, with a search for lower electronic states, 2 runs (90 to 92 atoms): 32 to 93 s each on 16 vCPUs (AMD EPYC, Intel Xeon).", "RPBE single point on a slab in our DFT code, with a search for lower electronic states, 2 runs (90 to 92 atoms): 42 to 43 s each on 16 vCPUs (AMD EPYC, Intel Xeon).", "searches for saddles and their ends with a learned potential, and not DFT (92 atoms): 17 s on one shared H100.", "rev-vdW-DF2 force constants of an adsorbate by finite differences in our DFT code (92 atoms): 227 s on 16 vCPUs (Intel Xeon)."]}